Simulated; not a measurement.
{"formula": "ZrTi", "space_group": "Pmma", "property": "optical response and colour of a metal", "method": {"name": "r²SCAN", "program": "dft", "known_error": "In our tests on 21 metals, its reflectance near 633 nm missed the measured one by 4 percentage points in the median, but by 19 to 28 in copper, TiN and AuAl₂, and in an earlier test by 38 in VN."}, "notes": ["The spectrum is that of independent particles, without local fields or spin–orbit coupling. The free electrons' damping isn't calculated, but taken as 0.1 eV. The transitions between bands are smeared by 0.1 eV, and their lifetimes, which would smooth peaks and dips, are left out.", "A reflectance is a flat surface's at normal incidence, and the colour is that of its mirror reflection in daylight. They and ε are means over polarisations. The film is free-standing and has that mean ε, and the sunlight is AM1.5G. The sphere is far smaller than the wavelength, and a value for a range is a mean over photon energy.", "The lowest plasmon is taken as the first energy at which ε₁ rises through zero with an ε₂ under 2, or under 5 if that zero is sharp. The strongest peak of energy loss can lie far higher. Over 8 eV ε₁ often grazes zero, so the plasmon can be many eV wide, and another zero could have counted. Its energy hasn't been tested against measurement."], "caution": "The crystal's structure or ground state is in some doubt; see the notes after the results.", "structure": {"cell": {"a": 4.873, "b": 3.13, "c": 5.343}, "sites": [["Zr", "2e", 0.25, 0, 0.1825], ["Ti", "2f", 0.25, 0.5, 0.6617]], "relaxed_in": "r²SCAN", "starting_structure": "a calculated one from the Open Quantum Materials Database"}, "values": {"unscreened_plasma_energy_of_free_electrons_eV": 3.81, "least_unscreened_plasma_energy_over_polarisations_eV": 3.75, "polarisation_of_plasmon_and_onset": "none, as they are those of the mean ε", "lowest_plasmon_eV": 9.47, "interband_onset_eV": null, "reflectance_percent": {"450 nm": 59, "550 nm": 63, "633 nm": 60, "650 nm": 61}, "permittivity_at_633_nm": {"ε1": -0.12, "ε2": 29}, "interband_ε2": {"0.5 eV": 44, "0.75 eV": 64, "1 eV": 49, "1.25 eV": 38, "1.5 eV": 30, "2 eV": 29, "3 eV": 15, "5 eV": 8.0}, "plasmonic_quality_−ε1/ε2_at_633_nm": 0.0, "colour_CIELAB": {"L*": 83, "a*": -3, "b*": 2, "C*": 3}, "sunlight_absorbed_by_an_opaque_piece_percent": 38, "daylight_through_a_10_nm_film_percent": 15, "width_of_hyperbolic_range_eV": 0.0, "absorption_of_a_small_sphere_in_water_um2_per_um3": {"400 to 700 nm": 12, "700 to 1350 nm": 3.9}, "mean_interband_ε2_from_800_to_2500_nm": 47}, "ground_state": {"method": "r²SCAN", "program": "dft", "energy_above_hull_meV_per_atom": 51, "magnetic_order": "none"}, "notes_on_the_results": {"notes": ["The free electrons' plasma energy is 3.81 eV (3.8 along a, 3.9 along b and 3.8 along c). The mean ε₁ first rises through zero at 0.46 eV, but with an ε₂ of 55 that is too damped to count as a plasmon. The lowest zero that is sharp, or has little loss, is the plasmon at 9.47 eV.", "Up to 8 eV, the mean ε₂ of the transitions between bands has a local peak of 63 at 0.8 eV. It is already over 1 at 0.3 eV, the lowest energy that is looked at, so no onset is given. A clear window, in which it stays under 1 just above the plasmon, is looked for only where the plasmon lies under 5 eV.", "At 633 nm, by axis, ε is −8.0 + 27i along a, 2.2 + 31i along b and 5.4 + 30i along c. Depending on the polarisation, it reflects 64% along a, 59% along b and 58% along c, a contrast of 7 points by the unrounded values.", "The absorption of a small sphere of it in water has no strong, clear peak between 0.5 and 5 eV, but rises to 65 μm² per μm³ by 5 eV. The sphere's plasmon needs ε₁ near −3.5 and a small ε₂.", "From 0.75 eV to 2.14 eV, ε₁ is negative for one polarisation and positive for another, and that is the widest of several such stretches. But to count as hyperbolic it has to be larger in size than ε₂ in both, and no such range is 0.05 eV wide. Within that stretch it comes nearest at 0.91 eV, where ε is −27 + 85i along a, 9.8 + 45i along b and 15 + 47i along c.", "The remaining notes are on the crystal's structure and ground state.", "Another structure of this formula, one from OQMD in space group Amm2, lies 6 meV per atom below the crystal."]}, "run_times": {"this_property": ["r²SCAN single point with independent-particle optics (4 atoms, 672 k-points, 168-point k-mesh for the optics, 71 bands, k·p interpolation between the k-points): 56 s on 4 vCPUs (Intel Xeon)."]}}